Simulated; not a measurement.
{"formula": "Sr3Pd2Al4", "space_group": "C2/m", "property": "Bader charges", "method": {"name": "r²SCAN, with Bader's analysis of the density", "program": "our DFT code", "known_error": "In our tests on over 100 crystals, our DFT code's and VASP's mean charges of an element differed by 0.01 e in the median, and by about 0.3 e at most, in perchlorates, where our DFT code's match a calculation with all the electrons."}, "notes": ["Sites are numbered by element in the order of the structure's list, and are given only where an element's atoms differ by 0.05 e or more.", "A Bader charge is not an oxidation state: in a salt it's usually smaller, and in an alloy it also counts how the atoms share the space.", "Our own script averages the atoms' charges, and gives any maximum of the density on a bond between two like atoms of a non-metal or metalloid to those atoms.", "Electrons between the atoms, as in an electride, count as an atom's unless the density has a maximum there."], "structure": {"cell": {"a": 11.838, "b": 4.367, "c": 9.384, "beta": 108.6}, "sites": [["Sr", "2a", 0, 0, 0], ["Sr", "4i", 0.4023, 0, 0.3091], ["Pd", "4i", 0.3243, 0, 0.6924], ["Al", "4i", 0.1643, 0, 0.4329], ["Al", "4i", 0.2709, 0, 0.9327]], "relaxed_in": "r²SCAN", "starting_structure": "a calculated one from the Alexandria database"}, "values": {"mean_charges_e": {"Sr": 1.33, "Pd": -2.49, "Al": 0.25}, "charges_of_unlike_sites_e": {"Al1": 0.82, "Al2": -0.32}, "mean_basin_volumes_Å3": {"Sr": 21.2, "Pd": 37.2, "Al": 23.0}}, "ground_state": {"method": "r²SCAN", "program": "our DFT code", "energy_above_hull_meV_per_atom": 76, "magnetic_order": "none"}, "run_times": {"this_property": ["Our DFT code, r²SCAN single point with Bader charges (9 atoms, 480 k-points): 12 s on 16 vCPUs (AMD EPYC)."]}}